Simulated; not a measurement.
{"formula": "Sc6AlSb2", "space_group": "P-62m", "property": "magnetic ground state among collinear orders", "method": {"name": "r²SCAN", "program": "dft", "known_error": "On metals with no moment on V to Ni or in an f shell in our tests, it told rightly whether a magnet has a net moment or is an antiferromagnet in 4 of 7, gave moments to 7 of 18 that have no magnetic order, and made weak magnets' moments several times too large. Its competing phases and elements may have used any of our builds. Put on one zero, their energies agreed within 0.13 meV per atom in nine of ten, but about one magnetic run in fifty ended in another state."}, "notes": ["The moments are spins alone, and a site's is that within a sphere whose radius is about 0.4 of its atom's shortest bond.", "A label such as Sc1 counts that element's sites, in the structure's order.", "The values with spin–orbit coupling rest on a further run, with no atom moved and the spins started along c. All the others leave it out.", "r²SCAN can give a metal moments that are too large, or that the real one lacks, and can choose the wrong order."], "caution": "Some of these results are doubtful; see the notes after them.", "structure": {"cell": {"a": 7.587, "c": 4.208}, "sites": [["Sc", "3f", 0.4058, 0, 0], ["Sc", "3g", 0.7581, 0, 0.5], ["Al", "1a", 0, 0, 0], ["Sb", "2d", "1/3", "2/3", 0.5]], "relaxed_in": "r²SCAN", "starting_structure": "a calculated one from the Alexandria database"}, "values": {"magnetic_order": "ferromagnetic", "kind_of_order_is_decided_in_this_method": true, "net_moment_μB_per_formula_unit": 5.73, "magnetisation_T": 0.32, "site_moments_μB": {"Sc1": 0.61, "Sc2": 0.47, "Al": -0.07}, "spin_polarisation_at_fermi_level_percent": -52, "with_spin_orbit": {"sizes_of_spin_moments_μB": {"Sc": {"from": 0.47, "to": 0.61}}, "net_spin_moment_μB_per_formula_unit": 5.75}, "without_it_on_the_same_k_points": {"sizes_of_spin_moments_μB": {"Sc": {"from": 0.47, "to": 0.61}}, "net_spin_moment_μB_per_formula_unit": 5.75}, "list_of_orders": [{"order": "parallel spins", "energy_meV_per_magnetic_atom": 0}, {"order": "spins opposed in 2/9 of the Sc1–Sc2 pairs at 3.41 Å, none of the Sc1–Sc1 pairs at 4.21 Å and 2/3 of the Sc1–Sc2 pairs at 5.65 Å (0.4 μB on Sc)", "energy_meV_per_magnetic_atom": 19.3}, {"order": "parallel spins (0.3 μB on only 2/3 of the Sc)", "energy_meV_per_magnetic_atom": 27}]}, "ground_state": {"method": "r²SCAN", "program": "dft", "energy_above_hull_meV_per_atom": 28}, "notes_on_the_results": {"notes": ["By their coarse meshes of k-points, the list's energies can be several meV off.", "The polarisation is averaged over about 0.1 eV, and is negative since it favours the minority spin.", "This is the lowest state found from 11 collinear starts. The list's distances and energies, per Sc, are from rougher runs with fewer k-points, on the structure relaxed from parallel spins. With the two compared states relaxed and with the full k-points, the best other state lies 14.4 meV per Sc higher. The list leaves out further states, from +27 up."]}}